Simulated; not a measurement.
{"formula": "LaSc2Fe", "space_group": "P4/mmm", "property": "magnetic ground state among collinear orders", "method": {"name": "r²SCAN", "program": "dft", "known_error": "On metals of V to Ni other than oxides and halides in our tests, it told rightly whether a magnet has a net moment or is an antiferromagnet in 82 of 96, made strong magnets' net moments 14% too large on average, and gave moments to 13 of 22 that have no magnetic order. Its competing phases and elements may have used any of our builds. Put on one zero, their energies agreed within 0.13 meV per atom in nine of ten, but about one magnetic run in fifty ended in another state."}, "notes": ["The moments are spins alone, and a site's is that within a sphere whose radius is about 0.4 of its atom's shortest bond.", "Moments that are too large can reverse the polarisation's sign, as they do in iron.", "r²SCAN puts the magnetic metals Cr, Fe and Co too low in energy beside many of their compounds, so one that has been made can seem unstable, most of all where that element is among its competing phases.", "In our tests r²SCAN made most magnetic metals' net moments too large, a few by over half. A weak moment can be several times too large, and even a large one may not be real."], "caution": "Some of these results are doubtful; see the notes after them.", "values": {"magnetic_order": "ferromagnetic", "kind_of_order_is_decided_in_this_method": false, "net_moment_μB_per_formula_unit": 0.6, "magnetisation_T": 0.074, "site_moments_μB": {"La": -0.1, "Sc": -0.37, "Fe": 2.28}, "spin_polarisation_at_fermi_level_percent": -31, "list_of_orders": [{"order": "parallel spins on Fe", "energy_meV_per_magnetic_atom": 0}, {"order": "spins opposed in none of the Fe–Fe pairs at 3.28 Å, none at 4.64 Å and all at 8.79 Å", "energy_meV_per_magnetic_atom": 1.9}, {"order": "spins opposed in half of the Fe–Fe pairs at 3.28 Å, all at 4.64 Å and all at 8.79 Å", "energy_meV_per_magnetic_atom": 56}, {"order": "spins opposed in half of the Fe–Fe pairs at 3.28 Å, all at 4.64 Å and none at 8.79 Å", "energy_meV_per_magnetic_atom": 57}, {"order": "spins opposed in all of the Fe–Fe pairs at 3.28 Å, none at 4.64 Å and all at 8.79 Å (1.2 μB on Fe)", "energy_meV_per_magnetic_atom": 109}]}, "structure": {"cell": {"a": 3.28, "c": 8.788}, "sites": [["La", "1a", 0, 0, 0], ["Sc", "2h", 0.5, 0.5, 0.3274], ["Fe", "1b", 0, 0, 0.5]], "relaxed_in": "r²SCAN", "starting_structure": "a calculated one from the Alexandria database"}, "ground_state": {"method": "r²SCAN", "program": "dft", "energy_above_hull_meV_per_atom": 141}, "notes_on_the_results": {"notes": ["By their coarse meshes of k-points, the list's energies can be several meV off.", "The polarisation is averaged over about 0.1 eV, and is negative since it favours the minority spin.", "The magnetic order is undecided, since the lowest states are too close to rank with confidence. One of them has opposed spins and no net moment, and the values are for another. The opposed moments on Sc are too small to count in the order's name, and over 0.5 μB they would make it ferrimagnetic.", "This is the lowest state found from 14 collinear starts. The list's distances and energies, per Fe, are from rougher runs with fewer k-points, on the structure relaxed from parallel spins. With the two compared states relaxed and with the full k-points, the best other state lies 1.7 meV per Fe higher. The list leaves out further states, from +67 up."]}}